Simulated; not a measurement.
{"material": "amorphous In₅₈Sn₂₇Ga₁₅ oxide", "family": "amorphous oxide semiconductors", "design": {"base": "In", "second": "Sn", "second_percent": 27, "third": "Ga", "third_percent": 15, "fourth": null, "fourth_percent": 0}, "nominal_atomic_percent": {"Ga": 5.69, "In": 22.01, "O": 62.05, "Sn": 10.25}, "method": "The learned potential PET-MAD-S 1.6 cooled 6 melts of about 101 atoms (starting temperature 3500 to 4000 K) at 77 to 87 K/ps, with its pressure corrected to DFT's, to 45% of their starting temperature, and then to 300 K in a few ps. r²SCAN+rVV10 then relaxed each glass's atoms and volume at 0 K. Springs kept the hot anions from pairing. So fast a quench leaves more disorder than a real glass has, and the composition may really crystallise or unmix. VASP then calculated the cells in r²SCAN+rVV10 at one k-point, without spin. A cell counts as relaxed if no force is over 0.15 eV/Å. A learned potential proposes how the ions follow a strain or a field, and directions in which it slides are pinned. That can leave one cell's modulus a fifth too high. The moduli are Voigt's averages, an upper bound. Neighbours are counted within 1.32 times the cation's usual distance to its three nearest anions, and their means are over the cations. The mean bond length averages each kind of bond's median. The formation energy is from the elements' crystals and molecules, whose runs had their own cutoff and k-meshes, with no correction. The electrons' responses are plain r²SCAN's. ε∞ is from our DFT code, by perturbation theory on a 3×3×3 mesh, with the cells as VASP had relaxed them. The ions' part of κ is VASP's, with Born charges from a finite field at one k-point. The spectrum is VASP's, of independent electrons on a 3×3×3 mesh, with the empty bands raised by HSE06's shift. Tauc's line is fitted where α is 30,000 to 200,000 per cm, and no gap is given where it ends well below the cells' lowest transitions. The index is at 633 nm, from our DFT code's ε∞, with that spectrum's dispersion.", "check_against_measurements": {"summary": "Against measurements on dense films and bulk glasses of oxides and oxynitrides, this method's mean error, and its root-mean-square error in a change, were: density 1% low and 5% (45 cases); Young's modulus 18% low and 21% (29 cases); index 1% high and 3% (34 cases); dielectric constant κ 3% low and 37% (76 cases); Tauc gap 13% low and 23% (31 cases, and 1 with no value). Over amorphous materials of all sorts, they were 1% high and 2% for 50 bond lengths, and 1% high and 13% for 53 coordination numbers. No formation energy or thermal conductivity was compared. Those cases had ε∞ from VASP's finite field at one k-point, so the index and κ with our DFT code's ε∞ haven't been compared with measurements.", "properties": {"density": {"bar": "met", "least_change_taken_as_resolved": "12%"}, "Young's modulus": {"bar": "missed, with an error in a change of 21% (23% among films), against a bar of 11% and 64% for predicting no change", "least_change_taken_as_resolved": "26%"}, "refractive index": {"bar": "missed, with an error in a change of 4.1% among films, against a bar of 3.5% and 19% for predicting no change", "least_change_taken_as_resolved": "7%"}, "dielectric constant κ": {"bar": "missed, with an error in a change of 37% (45% among films), against a bar of 15% and 90% for predicting no change", "least_change_taken_as_resolved": "57%"}, "mean bond length": {"bar": "missed, with an error in a change of 2.7% among films, against a bar of 2% and 22% for predicting no change", "least_change_taken_as_resolved": "4%"}, "mean coordination number": {"bar": "missed, with an error in a change of 13% (15% among films), against a bar of 10% and 69% for predicting no change", "least_change_taken_as_resolved": "17%"}}}, "density_g_per_cm3": {"mean": 6.629, "standard_error": 0.036, "cells": 6}, "youngs_modulus_gpa": {"mean": 116.966, "standard_error": 4.164, "cells": 6}, "refractive_index": {"mean": 2.154, "standard_error": 0.01, "cells": 4}, "static_dielectric_constant": {"mean": 16.036, "standard_error": 0.716, "cells": 4}, "mean_coordination": {"mean": 5.617, "standard_error": 0.043, "cells": 6}, "mean_bond_length_angstrom": {"mean": 2.101, "standard_error": 0.003, "cells": 6}, "formation_energy_ev_per_atom": {"mean": -1.808, "standard_error": 0.006, "cells": 6}, "reuss_lower_bound_on_youngs_modulus_gpa": 107.538, "neighbours": {"Ga": {"O": {"number": 4.657, "median_distance_angstrom": 1.892}}, "In": {"O": {"number": 5.782, "median_distance_angstrom": 2.164}}, "O": {"Ga": {"number": 0.434, "median_distance_angstrom": 1.892}, "In": {"number": 2.045, "median_distance_angstrom": 2.164}, "Sn": {"number": 0.957, "median_distance_angstrom": 2.06}}, "Sn": {"O": {"number": 5.806, "median_distance_angstrom": 2.06}}}, "notes_on_the_results": {"remarks": ["HSE06's highest filled and lowest empty levels at Γ, which may be a defect's, lie 2.00, 2.31, 2.27, 2.46 eV apart in the cells. It puts the six levels on each side of the gap 1.09 eV further apart, on average, than r²SCAN does.", "No Tauc gap is given, since the fitted line ends below the cells' lowest transitions.", "The cells' own indices are 2.176, 2.164, 2.132, 2.144, and those cells' mean density is 6.633 g/cm³."]}, "run_times": ["r²SCAN response to a field in our DFT code, 4 runs (100 to 103 atoms): 29 to 32 s each on one H100."]}